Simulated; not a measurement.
{"formula": "ScZr3Al8", "space_group": "P3m1", "property": "plasma frequency and Fermi velocity", "method": {"name": "r²SCAN", "program": "The DFT code and BoltzTraP2 26.3.1", "known_error": "In our tests on 28 metals, its plasma frequencies missed the measured ones by 13% in the median and were mostly too high, most of all in the magnets Fe and FeSn, at 1.7 and 2.6 times the measured."}, "notes": ["BoltzTraP2 interpolated the bands from 806 irreducible k-points. The sums over the Fermi surface are at 300 K, without spin–orbit coupling. The plasma frequency is Drude's, unscreened. All electrons are taken to have one mean free path λ, which isn't calculated. Correlations that make electrons heavier are left out."], "values": {"plasma_frequency_eV": 2.42, "rms_fermi_velocity_1e5_m_per_s": 2.97, "resistivity_times_mean_free_path_1e-16_ohm_m2": 27.0, "lowest_plasma_frequency_eV": 2.42, "highest_plasma_frequency_eV": 2.43, "resistivity_times_mean_free_path_along_best_axis_1e-16_ohm_m2": 25.9, "resistivity_times_mean_free_path_along_worst_axis_1e-16_ohm_m2": 29.4}, "structure": {"cell": {"a": 5.288, "c": 8.747}, "sites": [["Sc", "1a", 0, 0, 0], ["Zr", "1a", 0, 0, 0.3685], ["Zr", "1b", "1/3", "2/3", 0.4991], ["Zr", "1b", "1/3", "2/3", 0.8664], ["Al", "1c", "2/3", "1/3", 0.4333], ["Al", "1c", "2/3", "1/3", 0.9339], ["Al", "3d", 0.4958, 0.5042, 0.1849], ["Al", "3d", 0.8372, 0.1628, 0.6825]], "relaxed_in": "r²SCAN", "starting_structure": "a calculated one from the Alexandria database"}, "ground_state": {"method": "r²SCAN", "program": "dft", "energy_above_hull_meV_per_atom": 6, "magnetic_order": "none"}, "notes_on_the_results": {"notes": ["The plasma frequency is 2.42 eV in the ab plane and 2.43 along c, with a root mean square of 2.42. On their own k-mesh, these sums have 0.45 states per eV and atom at the Fermi level.", "The resistivity times λ is 25.9 × 10⁻¹⁶ Ω m² in the ab plane and 29.4 along c, with a harmonic mean of 27.0."]}, "run_times": {"this_property": ["r²SCAN single point with band energies, 7 runs (12 atoms, 288 k-points): from 10 s (bands at 127 k-points) to 29 s (bands at 320 k-points) on 16 vCPUs (AMD EPYC), summing to 2.2 min.", "BoltzTraP2, band interpolation and Boltzmann transport, 4 runs (12 atoms): from 2 s (5 bands, 54 irreducible k-points) to 7 s (6 bands, 806 irreducible k-points) on 4 vCPUs (AMD EPYC), summing to 16 s.", "Together these used 37 vCPU-minutes."]}}